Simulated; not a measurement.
{"formula": "SnNb2O6", "space_group": "C2/c", "property": "point defect", "of": {"defect": "Sb on Sn's site"}, "method": {"name": "r²SCAN supercell at one k-point, searched from several starting structures in PBEsol, relaxed in VASP, given its energies by single points in our DFT code, corrected for its size, and set against HSE06's band edges", "program": "VASP 6.6.1 for the supercells' structures, with our DFT code for their energies, our DFT code for the band edges and the permittivity, and pydefect 0.10.1 for the correction", "known_error": "Twenty donors' levels were 0.15 eV from measured ones on average, but the seven deeper than 0.1 eV were 0.4 off and the worst 1.4; formation energies were 0.5 eV off for Schottky and Frenkel pairs, nearly all in halides, and a like calculation of neutral oxygen vacancies was 0.8 eV off. All those tests but the oxygen vacancies' had VASP's energies for the supercells, and not our DFT code's. The cells weren't relaxed again in our DFT code, which would usually change the energies only slightly."}, "notes": ["Charges from +1 to −1 were calculated, in a supercell of 72 atoms whose images lie 10.4 Å apart. There, at one mean-value k-point, away from Γ, VASP relaxed seven defect structures with PBEsol, and then, with r²SCAN, the best at each charge that the defect held. A relaxation stops, often at its first step in the second functional, once it is predicted to gain under 4 meV more in the first or 8 meV in the second, and that gain is counted. One that runs out of steps may have up to 50 meV left. The size correction (after Kumagai and Oba) uses a static permittivity of 20 to over 200 by axis.", "Only the nearest neighbours are listed, so longer bonds may be left out. In such a compound of Nb, HSE06's gap may be too wide as well as too narrow, and the levels' depths err with it. The edges' error also passes into the formation energies of charged states, and of those with a shallow or localised carrier.", "The remaining notes are on the crystal's structure and ground state.", "The gap in r²SCAN is typically 20 to 30% too narrow, by our tests."], "caution": "Some of these results are doubtful; see the notes after them.", "values": {"host_band_gap_eV": 2.5, "stable_charges": [1], "further_charges_may_be_stable": true, "transition_levels": [], "formation_energy_with_fermi_level_at_valence_band_top_eV": {"+1": -1.44}, "formation_energy_with_fermi_level_in_mid_gap_eV": -0.18, "growth_for_these_energies": {"favours_the_defect": "most", "chemical_potentials_from_elements_at_0_K_eV": {"Sb": 0.0, "Sn": -0.51}, "in_equilibrium_with": ["elemental Sb", "solid Nb₂O₅ from the Materials Project", "solid SnO₂ from the Materials Project"]}}, "structure": {"cell": {"a": 17.168, "b": 4.892, "c": 5.586, "beta": 91.4}, "sites": [["Sn", "4e", 0, 0.2273, 0.25], ["Nb", "8f", 0.1699, 0.2407, 0.6749], ["O", "8f", 0.0729, 0.0804, 0.5931], ["O", "8f", 0.1435, 0.4605, 0.9267], ["O", "8f", 0.2192, 0.0607, 0.3508]], "relaxed_in": "r²SCAN", "starting_structure": "a measured one from the Crystallography Open Database"}, "ground_state": {"method": "r²SCAN", "program": "our DFT code", "energy_above_hull_meV_per_atom": 0, "magnetic_order": "none"}, "notes_on_the_results": {"notes": ["Aligned by the mean electrostatic potential, HSE06's valence-band top lies 0.28 eV below r²SCAN's, and its conduction-band bottom 0.34 eV above r²SCAN's, whose gap is 1.89 eV with the supercell's settings. These values leave out spin–orbit coupling, which hardly changes the ground state's gap. Unless it is said below, a deep level stays put while those edges move, so its depth changes by that edge's shift.", "The formation energies and levels are from single points in our DFT code with r²SCAN, at the same k-point, on the structures that VASP relaxed: the perfect cell's and the defect's at a charge of +1, and also as the trapped electron distorts it. The elements' energies are our DFT code's too, as the chemical potentials are. The structures, the spins, the orbitals that decide which states count and the relaxation that follows a capture are VASP's. So are r²SCAN's own gap and band edges above, and the energy by which the perfect crystal traps a carrier, which therefore compares only roughly with the energies here.", "It isn't known whether the defect can turn negative.", "At a charge of +1, it has 4 O at 2.00 to 2.24 Å, where Sn had 4 O at 2.16 to 2.37 Å. At a charge of 0 the defect has the localised electron. 54% of its orbital is on one Nb, with 8% on another Nb nearby. The first Nb's 6 bonds to O, of 1.84 to 2.20 Å, lengthen by between 0.00 and 0.08 Å.", "The following capture's numbers are only for information, and aren't settled, since the energy of one of its two charges isn't. At a charge of 0 the defect can capture a hole from the valence-band top, which frees 2.30 eV. The atoms then move, by 1.2 amu^½ Å in mass-weighted distance, and give 0.46 eV to phonons, so the emission peaks at 1.84 eV. Of that relaxation, 0.25 eV is the correction for the cell's size, mostly for the ions' polarisation beyond it. The motion and its forces are only those within the cell. By the forces that set off that motion, the phonons' mean energy is 85 meV, and so the Huang–Rhys factor is 5.4. That makes the band 0.47 eV wide at half its height in the cold, and 0.48 eV at 300 K. The two states' parabolas cross 1.8 eV up, which is the classical barrier to capture without light. Any error in HSE06's gap passes into these energies.", "An electron traps itself beside it by 0.29 eV, and in the perfect crystal by perhaps 0.18 eV, both by VASP, so the defect hardly binds it, and the energy and levels at a charge of 0 aren't counted.", "These numbers aren't settled, and are only for information. With the Fermi level at the valence-band top, the formation energy came out at 0.86 eV at a charge of 0. A localised carrier's energy is from an orbital of the distorted cell without it, and moves with its band edge from r²SCAN to HSE06. Counted from the valence-band top, the runs put the level (+1/0) at 2.30 eV.", "O₂ is taken as no richer than at 1000 K and 1 bar, and all else is at 0 K. With the Fermi level less than 1.44 eV above the valence-band top its energy is below zero, so it would form until it had pushed the Fermi level back."]}, "run_times": {"this_property": ["Our DFT code, r²SCAN single point, 4 runs: from 10 s (18 atoms, 36 k-points) to 78 s (72 atoms, 1 k-point, charged cell) on 4 vCPUs (Intel Xeon), summing to 2.8 min.", "Our DFT code, HSE06 single point with band energies (18 atoms, 36 k-points, bands at 3 k-points): 58 s on 16 vCPUs (AMD EPYC).", "Our DFT code, r²SCAN single point with band energies, 2 runs (18 atoms, 100 k-points): 18 s (bands at 4 k-points) and 35 s (bands at 14 k-points) on 4 vCPUs.", "Our DFT code, r²SCAN DFPT Γ-point phonons, permittivity and Born charges with their ground state (18 atoms, 72 k-points, 72-point k-mesh for the density and further k-points of its own for the field's response): 53 s on 16 vCPUs (Intel Xeon).", "Our DFT code, r²SCAN DFPT Γ-point phonons with their ground state (18 atoms, 270 k-points): 3.0 min on 16 vCPUs (Intel Xeon).", "pydefect, finite-size charge corrections, 14 runs: 2 to 4 s each on 4 vCPUs, summing to 35 s.", "Its runs, timed or not, include those on the perfect crystal, and any on an element, but not those behind its hull of competing phases."]}}